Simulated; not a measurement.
{"formula": "Ga4SnSe7", "space_group": "Pc", "property": "the band gap in LAK, TASK, mTASK or HLE17, semilocal stand-ins for a hybrid", "method": {"name": "a meta-GGA made for gaps, starting from the crystal as relaxed in r²SCAN+rVV10", "program": "VASP 6.6.1", "settings": {"functional": "HLE17"}, "run_in": "HLE17", "in_general": "Each meta-GGA is self-consistent on the ground state's structure and magnetic order, without spin–orbit coupling. Against measured gaps, our mean signed errors for s–p semiconductors and for insulators over 4.5 eV were: TASK +0.1 and −0.5 eV, mTASK +0.4 and +0.5, LAK −0.2 and −2.4, HLE17 −0.3 and −1.7, and r²SCAN −0.6 and −2.5. All were low for oxides with empty d shells, and TASK averaged −0.7 in oxides and fluorides. VASP gives the levels, and our own scripts find the band edges. Any check in GPAW calls Libxc through a wrapper of our own for LAK and HLE17, and makes some of its PAW files afresh.", "caveats": ["HLE17's authors scaled its exchange and correlation empirically, partly to match semiconductors' measured band gaps, and this crystal may have been among those used."]}, "structure": {"cell": {"a": 7.592, "b": 6.676, "c": 13.044, "beta": 106.78}, "sites": [["Ga", "2a", 0, 0.0614, 0], ["Ga", "2a", 0.2489, 0.4238, 0.5076], ["Ga", "2a", 0.3726, 0.2476, 0.2429], ["Ga", "2a", 0.5031, 0.073, 0.0028], ["Sn", "2a", 0.847, 0.3685, 0.1936], ["Se", "2a", 0.0909, 0.0583, 0.194], ["Se", "2a", 0.2115, 0.2444, 0.9232], ["Se", "2a", 0.3727, 0.413, 0.695], ["Se", "2a", 0.487, 0.2683, 0.4393], ["Se", "2a", 0.6096, 0.0537, 0.1965], ["Se", "2a", 0.7293, 0.2676, 0.9535], ["Se", "2a", 0.9539, 0.2745, 0.4344]], "relaxed_in": "r²SCAN+rVV10", "starting_structure": "a measured one from the Crystallography Open Database"}, "values": {"band_gap_in_HLE17_in_eV": 2.14, "excess_of_the_least_direct_gap_over_the_band_gap_in_HLE17_in_eV": 0.03}, "notes_on_the_results": {"notes": ["Band gap in HLE17, by VASP, on the structure that r²SCAN+rVV10 gave: 2.14 eV, indirect, from the zone-boundary point k = (0, 0.5, 0) to Γ. The least direct gap is 2.17 eV, at Γ. Here k is in the reciprocal axes of the conventional cell.", "Band gap in r²SCAN+rVV10 itself, by our DFT code in the ground state: 2.14 eV, indirect, from the zone-boundary point k = (0.5, 0, 0) to Γ."]}, "run_times": {"this_calculation": ["VASP, HLE17 ground state and band-edge search (24 atoms, 18 k-points): 20 min on 16 vCPUs (AMD EPYC)."]}}